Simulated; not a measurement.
{"material": "amorphous SiO₂/largely crystalline HfO₂ with an oxide layer of 50% Sn and 50% Ti, at 10.9×10¹⁴ cations/cm²", "family": "thinner and thicker dipole layers between amorphous silica and largely crystalline hafnia", "design": {"dopant": "Ti", "codopant": "Sn", "share": 50, "cations": 12}, "added_cations_1e14_per_cm2": {"Sn": 5.44, "Ti": 5.44}, "method": "Learned potentials made this structure. NEP89 quenched the two films, and PET-MAD relaxed them, and then, with every mass set to 25 u, melted the middle of the stack at 5000 K, held it at 3200 K for 4.5 ps, cooled it to 1400 K in 9 ps and then to 100 K, and relaxed it. r²SCAN at 500 eV (PAW, Γ point, dipole correction) then relaxed it for up to 12 steps, towards 0.12 eV/Å. Atoms tagged 0 stayed where the potentials put them, and those tagged 2 moved as one body. The undoped stacks' and crystalline oxides' values were calculated beforehand in the DFT code, with the same PAW files. A threshold shift is the vacuum step of a blank, which is the same stack with a layer of HfO₂, less this stack's. The blank's layer has as many cations as this one. What HSE06 adds to the blank is taken from a blank with eight. No cell was tested for whether bonds still join the silica to the hafnia.", "check_against_measurements": "At this dose the method failed its check. With La, Al and Y, mean shifts from the blank were 0.37 V off, where predicting no shift gives 0.29, though the three came out in the measured order. From the stack with no layer, which wasn't the check's zero, they were 0.20 V off. The measured values were interpolated or scaled from other doses, and the other elements and quantities are unchecked at this one. No measured shift was compared for Sn. Measured with Ti alone, in other stacks: about +0.25 V for 1 nm of its oxide (Maeng et al., Applied Physics Letters 96, 082905, 2010).", "limits": "There is no silicon channel, gate metal or fixed charge, and the layer was put at the interface by hand. The potentials have no explicit long-range electrostatics. PET-MAD's energies favour large dipoles more than r²SCAN's do, so it probably exaggerates differences between layers. The slab's free faces can set its gap. The melt's height is fixed by an assumed volume for each oxide, which the added thickness mostly repeats.", "note": "This is one small glass. Its step scatters from glass to glass by 0.6 to 1.2 V, depending on the layer, so only the mean of many is a prediction. A state's shares are as the DFT code divides it among the atoms, and another division would give other shares.", "zero_of_the_shifts": "The blank only adds HfO₂ to HfO₂, which should shift nothing, yet its vacuum step lies 0.41 ± 0.05 V from that of the stack with no layer, for an unknown cause. So the zero of these shifts is unsure by about that much, and those from the blank were mostly more negative than the measured ones. This layer's mean shift is negative from the blank and positive from the stack with no layer, so the calculation doesn't show which way it moves a threshold.", "threshold_shift_of_all_cells_V": {"mean": -0.137, "standard_error": 0.065, "cells": 120, "mean_from_the_stack_with_no_layer": 0.294}, "r2SCAN": {"vacuum_step_hafnia_less_silica_eV": -2.139, "slab_gap_eV": 2.918, "highest_filled_state_shares": {"O": 0.95, "Si": 0.0, "Hf": 0.01, "Sn": 0.03, "Ti": 0.01}, "lowest_empty_state_shares": {"O": 0.42, "Si": 0.0, "Hf": 0.05, "Sn": 0.25, "Ti": 0.28}, "threshold_shift_V": 0.588, "largest_force_left_eV_per_angstrom": 0.108, "dopants": {"Sn": {"effective_coordination_number": 5.34, "oxygen_bond_angstrom": 2.051, "share_of_its_oxygens_on_Si": 0.11, "share_of_its_oxygens_on_Hf": 0.64}, "Ti": {"effective_coordination_number": 4.39, "oxygen_bond_angstrom": 1.88, "share_of_its_oxygens_on_Si": 0.18, "share_of_its_oxygens_on_Hf": 0.55}}, "Si_O_Si_bridges": 45, "oxygens_on_one_Si": 6, "O_O_bonds": 0}, "structure_from_the_learned_potentials": {"cell_angstrom": [10.5, 10.5, 30.0], "elements": "O Si Si O O O Si O O O O Si O Si Si O Si Si O O O Si Si O O O O O O O O O Si O O O Si Si O O O Si O O O O Si O Si O Si O O O O Si O O Si Si O O Si Si O O Si O Si O O O Hf O O Hf O O Hf O O O Hf Hf Hf O O Hf O O Hf O O Hf O O O Hf O O O O O O Hf Hf O O O O O O O O O O O Hf Hf O O O O O O Hf Hf O O Hf O O Hf Hf Hf O O O O Hf O Hf Hf Hf Sn O O O O Sn O O O O Sn O O O O O O O Sn O O Ti O Ti O Ti Ti O O Sn O Sn O Ti Ti O", "tags": "110111100111101011111011101101111001010000000011000001100111110010010000122122112221122122111222111111122111211212221221112122122211222221111221111111111111111111111111111111111111", "positions_angstrom": [[1.624, 2.505, 9.314], [1.827, 8.045, 9.279], [0.545, 3.571, 8.695], [0.718, 1.449, 17.181], [10.313, 4.218, 9.99], [8.552, 3.407, 11.806], [4.777, 2.599, 11.377], [4.433, 6.752, 5.108], [5.133, 9.379, 5.604], [9.235, 9.977, 10.822], [4.862, 5.497, 9.348], [8.294, 6.913, 11.142], [0.672, 2.479, 11.756], [8.955, 9.348, 6.745], [6.223, 1.127, 13.482], [5.259, 4.156, 5.164], [0.66, 7.221, 12.036], [8.22, 9.62, 12.073], [1.549, 5.957, 12.583], [5.189, 2.029, 9.891], [7.304, 5.771, 11.668], [8.358, 6.497, 7.999], [3.58, 9.892, 11.101], [5.813, 3.735, 11.835], [3.678, 9.288, 12.588], [4.256, 7.725, 7.546], [8.709, 6.717, 9.573], [2.392, 8.936, 18.782], [6.817, 6.023, 7.922], [4.922, 1.501, 12.56], [8.924, 9.306, 13.511], [7.509, 8.284, 11.488], [5.721, 0.579, 9.335], [9.848, 2.943, 7.721], [9.446, 10.3, 7.959], [5.581, 0.273, 14.721], [4.066, 5.213, 5.542], [2.029, 2.189, 10.87], [5.896, 3.523, 7.575], [5.955, 1.586, 5.649], [10.474, 4.151, 5.432], [6.244, 3.152, 6.029], [1.408, 8.662, 7.782], [2.59, 8.597, 5.541], [10.284, 9.016, 5.819], [8.441, 7.936, 7.319], [7.23, 4.227, 11.296], [9.488, 1.773, 9.905], [6.064, 0.06, 6.263], [7.864, 3.404, 5.842], [1.165, 8.214, 6.249], [2.559, 4.74, 5.095], [1.379, 4.453, 7.598], [7.319, 0.471, 9.392], [2.598, 0.7, 11.068], [1.242, 4.994, 6.046], [0.971, 6.608, 6.078], [2.463, 6.569, 9.044], [9.837, 2.956, 10.947], [8.915, 0.338, 9.455], [5.046, 10.082, 10.405], [7.19, 4.099, 9.678], [9.262, 3.897, 6.506], [3.867, 6.323, 8.335], [2.93, 8.963, 9.954], [5.434, 0.229, 7.762], [4.122, 8.143, 5.948], [9.602, 6.763, 12.076], [6.134, 4.733, 8.636], [9.126, 5.378, 7.148], [7.634, 10.082, 6.106], [3.843, 5.244, 7.141], [3.59, 2.35, 19.347], [5.571, 7.644, 23.088], [5.57, 10.367, 22.895], [0.296, 2.191, 19.606], [9.07, 7.643, 23.087], [7.322, 5.157, 24.85], [9.315, 6.075, 16.84], [7.349, 3.677, 20.922], [9.073, 10.366, 22.896], [0.32, 2.716, 24.9], [9.07, 3.864, 24.477], [9.064, 4.756, 20.758], [7.324, 2.345, 19.216], [3.82, 5.158, 24.85], [9.069, 2.393, 23.087], [3.851, 7.404, 19.486], [3.82, 7.966, 24.902], [7.32, 2.716, 24.905], [9.003, 10.08, 20.737], [0.219, 0.958, 21.217], [0.451, 8.962, 20.759], [9.072, 9.113, 24.478], [0.321, 7.965, 24.901], [0.321, 10.408, 24.852], [0.287, 3.665, 21.132], [1.983, 4.841, 20.832], [3.917, 1.03, 17.638], [7.429, 0.994, 21.147], [7.406, 6.208, 21.244], [3.94, 6.58, 17.555], [1.964, 0.888, 19.286], [0.32, 5.158, 24.85], [2.071, 3.863, 24.476], [7.328, 7.388, 19.613], [3.892, 0.98, 21.046], [6.122, 0.46, 19.082], [7.32, 10.406, 24.852], [7.098, 6.837, 17.454], [5.07, 9.184, 16.686], [9.072, 5.117, 22.892], [10.314, 9.645, 16.028], [2.071, 10.366, 22.895], [5.571, 5.118, 22.894], [5.571, 2.392, 23.089], [7.172, 0.29, 12.444], [5.571, 3.864, 24.477], [7.32, 6.528, 23.376], [2.03, 6.173, 19.232], [9.157, 0.745, 18.926], [0.265, 6.242, 21.174], [2.071, 2.392, 23.087], [6.613, 1.858, 17.11], [3.821, 2.716, 24.903], [3.82, 1.277, 23.378], [5.507, 4.576, 20.909], [7.321, 7.965, 24.904], [2.07, 5.117, 22.894], [2.071, 9.113, 24.478], [7.194, 4.088, 17.898], [5.46, 2.984, 19.551], [0.32, 6.528, 23.376], [5.572, 9.114, 24.478], [0.319, 1.277, 23.377], [2.07, 7.644, 23.086], [3.82, 10.407, 24.853], [9.178, 3.274, 19.233], [2.63, 5.467, 15.572], [2.17, 10.05, 20.783], [3.763, 6.237, 21.216], [7.32, 1.278, 23.378], [3.82, 6.528, 23.376], [5.622, 9.998, 20.798], [4.214, 9.29, 14.507], [7.607, 9.903, 16.8], [7.329, 8.913, 21.117], [9.064, 6.01, 19.097], [5.926, 4.71, 15.588], [7.275, 3.262, 15.821], [8.959, 8.571, 19.272], [0.859, 3.517, 14.611], [9.009, 4.304, 15.817], [2.552, 9.75, 15.483], [5.56, 5.222, 17.442], [3.257, 3.157, 11.329], [1.876, 3.439, 19.255], [5.598, 8.44, 19.354], [0.295, 7.232, 17.48], [7.025, 2.369, 14.083], [0.623, 4.516, 17.168], [0.118, 6.43, 15.004], [6.757, 8.206, 15.979], [0.796, 7.767, 10.504], [3.797, 4.016, 17.761], [2.492, 5.258, 17.379], [5.563, 5.885, 19.4], [10.08, 8.416, 14.597], [8.996, 1.837, 16.058], [1.339, 5.32, 14.315], [9.241, 0.289, 16.96], [5.58, 7.855, 14.443], [8.57, 7.494, 15.491], [2.21, 10.428, 17.314], [0.819, 8.34, 13.224], [0.227, 7.429, 19.435], [3.794, 8.909, 21.005], [5.672, 0.316, 17.302], [0.04, 3.1, 16.119], [3.658, 3.689, 21.028]]}, "structure_after_r2SCAN": {"cell_angstrom": [10.5, 10.5, 30.0], "elements": "O Si Si O O O Si O O O O Si O Si Si O Si Si O O O Si Si O O O O O O O O O Si O O O Si Si O O O Si O O O O Si O Si O Si O O O O Si O O Si Si O O Si Si O O Si O Si O O O Hf O O Hf O O Hf O O O Hf Hf Hf O O Hf O O Hf O O Hf O O O Hf O O O O O O Hf Hf O O O O O O O O O O O Hf Hf O O O O O O Hf Hf O O Hf O O Hf Hf Hf O O O O Hf O Hf Hf Hf Sn O O O O Sn O O O O Sn O O O O O O O Sn O O Ti O Ti O Ti Ti O O Sn O Sn O Ti Ti O", "tags": "110111100111101011111011101101111001010000000011000001100111110010010000122122112221122122111222111111122111211212221221112122122211222221111221111111111111111111111111111111111111", "positions_angstrom": [[1.62, 2.488, 9.29], [1.834, 8.029, 9.218], [0.545, 3.571, 8.695], [0.846, 1.504, 16.792], [10.325, 4.208, 10.003], [8.543, 3.364, 11.787], [4.752, 2.601, 11.314], [4.433, 6.752, 5.108], [5.133, 9.379, 5.604], [9.261, 9.972, 10.772], [4.865, 5.498, 9.35], [8.355, 6.833, 11.142], [0.657, 2.411, 11.717], [8.955, 9.348, 6.745], [6.211, 1.052, 13.325], [5.259, 4.156, 5.164], [0.73, 7.153, 11.837], [8.32, 9.567, 12.045], [1.7, 5.902, 12.226], [5.158, 2.049, 9.83], [7.353, 5.721, 11.708], [8.358, 6.497, 7.999], [3.597, 9.867, 11.008], [5.777, 3.735, 11.797], [3.716, 9.187, 12.448], [4.256, 7.725, 7.546], [8.721, 6.665, 9.57], [2.457, 8.754, 18.373], [6.817, 6.023, 7.922], [4.917, 1.433, 12.425], [9.155, 9.339, 13.436], [7.624, 8.213, 11.518], [5.728, 0.602, 9.307], [9.848, 2.943, 7.721], [9.446, 10.3, 7.959], [5.522, 0.266, 14.593], [4.066, 5.213, 5.542], [2.015, 2.145, 10.836], [5.896, 3.523, 7.575], [5.955, 1.586, 5.649], [10.474, 4.151, 5.432], [6.244, 3.152, 6.029], [1.408, 8.662, 7.782], [2.59, 8.597, 5.541], [10.284, 9.016, 5.819], [8.441, 7.936, 7.319], [7.222, 4.194, 11.291], [9.482, 1.775, 9.868], [6.064, 0.06, 6.263], [7.864, 3.404, 5.842], [1.165, 8.214, 6.249], [2.559, 4.74, 5.095], [1.379, 4.453, 7.598], [7.322, 0.511, 9.394], [2.594, 0.658, 11.014], [1.242, 4.994, 6.046], [0.971, 6.608, 6.078], [2.455, 6.544, 9.031], [9.83, 2.93, 10.925], [8.913, 0.343, 9.429], [5.064, 10.082, 10.348], [7.189, 4.095, 9.677], [9.262, 3.897, 6.506], [3.867, 6.323, 8.335], [2.948, 8.922, 9.892], [5.434, 0.229, 7.762], [4.122, 8.143, 5.948], [9.696, 6.669, 12.032], [6.134, 4.733, 8.636], [9.126, 5.378, 7.148], [7.634, 10.082, 6.106], [3.843, 5.244, 7.141], [3.698, 2.172, 18.833], [5.679, 7.472, 22.582], [5.678, 10.195, 22.388], [0.401, 2.058, 19.097], [9.179, 7.471, 22.58], [7.431, 4.985, 24.343], [9.541, 5.923, 16.433], [7.448, 3.519, 20.44], [9.181, 10.195, 22.389], [0.428, 2.545, 24.393], [9.179, 3.692, 23.97], [9.163, 4.588, 20.256], [7.403, 2.154, 18.776], [3.928, 4.986, 24.343], [9.177, 2.221, 22.58], [3.959, 7.257, 19.025], [3.928, 7.794, 24.395], [7.428, 2.544, 24.398], [9.128, 9.914, 20.252], [0.318, 0.813, 20.715], [0.546, 8.808, 20.333], [9.18, 8.942, 23.972], [0.43, 7.794, 24.394], [0.43, 10.236, 24.345], [0.393, 3.518, 20.621], [2.102, 4.663, 20.333], [3.933, 0.846, 17.102], [7.526, 0.833, 20.63], [7.536, 6.046, 20.742], [4.056, 6.481, 17.077], [2.03, 0.693, 18.781], [0.428, 4.986, 24.343], [2.18, 3.692, 23.97], [7.456, 7.243, 19.138], [3.973, 0.81, 20.531], [6.15, 0.296, 18.567], [7.429, 10.234, 24.345], [7.258, 6.701, 17.014], [5.257, 8.957, 16.32], [9.181, 4.945, 22.386], [10.642, 9.612, 15.921], [2.18, 10.194, 22.388], [5.68, 4.946, 22.387], [5.68, 2.221, 22.582], [7.163, 0.121, 12.412], [5.68, 3.692, 23.97], [7.428, 6.357, 22.869], [2.167, 6.002, 18.757], [9.244, 0.593, 18.445], [0.391, 6.089, 20.684], [2.18, 2.22, 22.58], [6.788, 1.71, 16.706], [3.929, 2.545, 24.396], [3.929, 1.105, 22.871], [5.598, 4.406, 20.407], [7.43, 7.794, 24.397], [2.178, 4.946, 22.387], [2.179, 8.942, 23.971], [7.282, 3.971, 17.462], [5.552, 2.816, 19.072], [0.428, 6.356, 22.869], [5.68, 8.942, 23.972], [0.428, 1.106, 22.87], [2.179, 7.472, 22.578], [3.929, 10.236, 24.346], [9.265, 3.111, 18.735], [2.877, 5.328, 15.091], [2.282, 9.883, 20.299], [3.882, 6.058, 20.73], [7.428, 1.106, 22.871], [3.928, 6.357, 22.869], [5.727, 9.83, 20.286], [4.351, 9.094, 14.286], [7.746, 9.807, 16.278], [7.452, 8.766, 20.622], [9.23, 5.862, 18.616], [6.1, 4.66, 15.127], [7.433, 3.207, 15.483], [9.103, 8.415, 18.796], [1.057, 3.374, 14.214], [9.165, 4.22, 15.358], [2.632, 9.406, 15.173], [5.672, 5.132, 16.966], [3.223, 3.128, 11.322], [2.001, 3.265, 18.766], [5.715, 8.264, 18.908], [0.503, 7.137, 17.035], [7.059, 2.288, 13.817], [0.765, 4.471, 16.72], [0.36, 6.323, 14.64], [6.986, 8.066, 15.555], [0.716, 7.788, 10.352], [3.933, 3.894, 17.29], [2.646, 5.144, 16.889], [5.665, 5.737, 18.922], [10.368, 8.351, 14.411], [9.144, 1.76, 15.601], [1.526, 5.176, 13.913], [9.297, 0.23, 16.544], [5.846, 7.839, 13.987], [8.83, 7.403, 15.147], [2.129, 10.246, 16.869], [0.994, 8.285, 12.991], [0.39, 7.3, 18.98], [3.9, 8.74, 20.542], [5.696, 0.221, 16.751], [0.189, 3.002, 15.696], [3.76, 3.508, 20.534]]}, "run_times": ["melt and quench of 2 cells with the learned potential PET-MAD, 64 runs (180 atoms): 2,502 to 6,397 s each on 4 vCPUs (AMD EPYC, Intel Xeon).", "r²SCAN relaxation, 127 runs (180 atoms): 124 to 801 s each on 16 vCPUs (AMD EPYC, Intel Xeon).", "HSE06 single point, 4 runs (180 atoms): 538 to 1,555 s each on 16 vCPUs (AMD EPYC, Intel Xeon)."]}